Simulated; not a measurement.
{"formula": "AgBiSF2", "space_group": "Cmcm", "property": "infrared spectrum", "method": {"name": "r²SCAN, from the harmonic vibrations at Γ and the Born charges", "program": "dft", "known_error": "In our tests of r²SCAN on 200 measured infrared and Raman lines of 41 crystals, half of the frequencies were within 1.6% and nine in ten within 7%, soft ones worst, but no intensity was compared with a measurement."}, "notes": ["By symmetry, the optical modes are 4Ag + 3B1g + B2g + 4B3g, seen in Raman spectra alone; 5B1u + 5B2u + 3B3u, seen in infrared spectra alone; and 2Au, seen in neither.", "Only a few kinds of bond are examined in naming a mode's motion, so it may also stretch others.", "The lines are at their harmonic, transverse frequencies. Stability away from Γ wasn't calculated. Intensities are areas, averaged over directions and for a mole of the formula as it's written. A relative one has the largest as 100, and is null where symmetry forbids the line. Brackets give the direction of the field that is absorbed. Only the main shares of the kinetic energy are given.", "The values leave out spin–orbit coupling.", "The remaining notes are on the crystal's structure and ground state.", "r²SCAN puts Cu's and Ag's filled d levels too high, so such a compound's gap is typically 1 to 2 eV too narrow, and can close.", "With spin–orbit coupling a gap in r²SCAN is usually too narrow, so it needn't be nearer the real one than the gap without."], "values": {"infrared_active_lines": 13, "strongest_line_cm-1": 103, "its_intensity_km_per_mol": 605, "total_intensity_km_per_mol": 1739, "highest_polar_longitudinal_frequency_cm-1": 393, "lines": [{"frequency_cm-1": 23, "symmetry": "B1g", "relative_intensity": null, "raman_active": true, "kinetic_energy": "Bi 96%"}, {"frequency_cm-1": 27, "symmetry": "B3u (∥ a)", "relative_intensity": 14, "raman_active": false, "kinetic_energy": "Ag 62%, Bi 37%"}, {"frequency_cm-1": 33, "symmetry": "B1u (∥ c)", "relative_intensity": 13, "raman_active": false, "kinetic_energy": "Ag 55%, Bi 37%"}, {"frequency_cm-1": 45, "symmetry": "Au", "relative_intensity": null, "raman_active": false, "kinetic_energy": "Ag 100%"}, {"frequency_cm-1": 56, "symmetry": "B1u (∥ c)", "relative_intensity": 14, "raman_active": false, "kinetic_energy": "Ag 71%"}, {"frequency_cm-1": 56, "symmetry": "B2u (∥ b)", "relative_intensity": 0, "raman_active": false, "kinetic_energy": "Ag 85%"}, {"frequency_cm-1": 88, "symmetry": "Ag", "relative_intensity": null, "raman_active": true, "kinetic_energy": "Bi 97%"}, {"frequency_cm-1": 103, "symmetry": "B3u (∥ a)", "relative_intensity": 100, "raman_active": false, "kinetic_energy": "F 76%", "motion": "stretches Bi–F"}, {"frequency_cm-1": 115, "symmetry": "B1u (∥ c)", "relative_intensity": 77, "raman_active": false, "kinetic_energy": "F 88%", "motion": "stretches Bi–F"}, {"frequency_cm-1": 147, "symmetry": "B3g", "relative_intensity": null, "raman_active": true, "kinetic_energy": "Bi 95%"}, {"frequency_cm-1": 154, "symmetry": "B2u (∥ b)", "relative_intensity": 0, "raman_active": false, "kinetic_energy": "Ag 68%"}, {"frequency_cm-1": 164, "symmetry": "Au", "relative_intensity": null, "raman_active": false, "kinetic_energy": "F 100%", "motion": "stretches Bi–F"}, {"frequency_cm-1": 181, "symmetry": "B1u (∥ c)", "relative_intensity": 12, "raman_active": false, "kinetic_energy": "F 84%"}, {"frequency_cm-1": 196, "symmetry": "B1g", "relative_intensity": null, "raman_active": true, "kinetic_energy": "S 84%"}, {"frequency_cm-1": 198, "symmetry": "B3g", "relative_intensity": null, "raman_active": true, "kinetic_energy": "F 94%", "motion": "stretches Bi–F"}, {"frequency_cm-1": 202, "symmetry": "Ag", "relative_intensity": null, "raman_active": true, "kinetic_energy": "F 95%", "motion": "stretches Bi–F"}, {"frequency_cm-1": 213, "symmetry": "B2u (∥ b)", "relative_intensity": 30, "raman_active": false, "kinetic_energy": "F 79%, Bi 20%"}, {"frequency_cm-1": 238, "symmetry": "B3u (∥ a)", "relative_intensity": 4, "raman_active": false, "kinetic_energy": "S 84%"}, {"frequency_cm-1": 241, "symmetry": "B3g", "relative_intensity": null, "raman_active": true, "kinetic_energy": "F 98%", "motion": "stretches Bi–F"}, {"frequency_cm-1": 242, "symmetry": "B1g", "relative_intensity": null, "raman_active": true, "kinetic_energy": "F 85%", "motion": "stretches Bi–F"}, {"frequency_cm-1": 272, "symmetry": "B2g", "relative_intensity": null, "raman_active": true, "kinetic_energy": "F 100%", "motion": "stretches Bi–F"}, {"frequency_cm-1": 314, "symmetry": "Ag", "relative_intensity": null, "raman_active": true, "kinetic_energy": "F 99%", "motion": "stretches Bi–F"}, {"frequency_cm-1": 325, "symmetry": "B3g", "relative_intensity": null, "raman_active": true, "kinetic_energy": "S 96%", "motion": "stretches Ag–S"}, {"frequency_cm-1": 332, "symmetry": "B2u (∥ b)", "relative_intensity": 22, "raman_active": false, "kinetic_energy": "F 51%, S 37%", "motion": "stretches Bi–F and Ag–S"}, {"frequency_cm-1": 349, "symmetry": "Ag", "relative_intensity": null, "raman_active": true, "kinetic_energy": "S 91%", "motion": "stretches Ag–S"}, {"frequency_cm-1": 366, "symmetry": "B1u (∥ c)", "relative_intensity": 0, "raman_active": false, "kinetic_energy": "S 73%, Ag 24%", "motion": "stretches Ag–S"}, {"frequency_cm-1": 393, "symmetry": "B2u (∥ b)", "relative_intensity": 0, "raman_active": false, "kinetic_energy": "F 49%, S 43%", "motion": "stretches Bi–F and Ag–S"}]}, "structure": {"cell": {"a": 3.839, "b": 14.141, "c": 7.263}, "sites": [["Ag", "4a", 0, 0, 0], ["Bi", "4c", 0, 0.2613, 0.25], ["S", "4c", 0, 0.896, 0.25], ["F", "8f", 0, 0.3076, 0.5613]], "relaxed_in": "r²SCAN", "starting_structure": "a calculated one from the Open Quantum Materials Database"}, "ground_state": {"method": "r²SCAN", "program": "dft", "energy_above_hull_meV_per_atom": 52, "magnetic_order": "none"}, "notes_on_the_results": {"notes": ["The Born charges, as means over directions and each element's atoms, are 0.46 for Ag, 4.56 for Bi, −1.38 for S and −1.82 for F. A line's dipole needn't follow from the mean Born charges, since their principal values run from 0.26 to 0.78 for Ag, from 3.13 to 5.83 for Bi, from −2.13 to −0.45 for S and from −2.61 to −0.82 for F."]}, "run_times": {"this_property": ["r²SCAN DFPT Γ-point phonons, permittivity and Born charges with their ground state (10 atoms, 80 k-points, further k-points of its own for the field's response): 24 s on 16 vCPUs (AMD EPYC)."]}}